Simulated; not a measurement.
{"formula": "Zr2Ti2Co", "space_group": "C2/m", "property": "orbital make-up of the electronic states", "method": {"name": "r²SCAN, with Löwdin's projections of the states", "program": "our DFT code", "known_error": "In our tests on 61 crystals, our DFT code and VASP agreed within 0.05 eV on a centre and 1 point on a share nine times in ten, but another choice of orbitals often changes a share by 10 to 60% of itself, and typically moves a centre by 0.1 eV, or by 0.3 for an early metal's d and 0.7 for a metal's p."}, "notes": ["Our DFT code projects the states on free atoms' orbitals, made orthogonal by Löwdin's method, and our own script averages over energy, so counts and shares are approximate.", "A shell's centre is the mean energy of the middle 80% of its filled states, over all its element's atoms, and its marks are the means around their 10% and 90% points. Its count includes its share of the bonds, so a formally empty shell has one too.", "Energies are from the Fermi level, and states are counted down to −12 eV, or −17 for Zr 4d and Ti 3d. A shell may have gaps between its marks, so its centre is a mean and needn't be a level. Weight in a distant band can pull a mark far out, and the centre too.", "Densities of states are of both spins, and are converged to about 5%, except beside narrow peaks and in dips. Those at the Fermi level are averaged over about 0.1 eV, so beside a steep edge they take in its tail.", "The rest of the states lies in shells that aren't named, such as most elements' outer s, or in no orbital, as between the atoms. Most metals' empty p shells aren't projected on, so their neighbours' counts and shares take in part of that weight.", "The remaining notes are on the crystal's structure and ground state.", "r²SCAN puts the magnetic metals Cr, Fe and Co too low in energy beside many of their compounds, so one that has been made can seem unstable, most of all where that element is among its competing phases."], "structure": {"cell": {"a": 10.534, "b": 3.128, "c": 11.925, "beta": 111.53}, "sites": [["Zr", "4i", 0.002, 0, 0.183], ["Zr", "4i", 0.2161, 0, 0.6467], ["Ti", "4i", 0.3385, 0, 0.9511], ["Ti", "4i", 0.4575, 0, 0.5897], ["Co", "4i", 0.3004, 0, 0.1811]], "relaxed_in": "r²SCAN", "starting_structure": "a calculated one from the Alexandria database"}, "values": {"filled_shells": {"Zr 4d": {"electrons_per_atom": 3.2, "centre_eV": -1.65, "lower_mark_eV": -3.2, "upper_mark_eV": -0.3}, "Ti 3d": {"electrons_per_atom": 2.9, "centre_eV": -1.33, "lower_mark_eV": -2.9, "upper_mark_eV": -0.2}, "Co 3d": {"electrons_per_atom": 7.9, "centre_eV": -2.17, "lower_mark_eV": -3.0, "upper_mark_eV": -1.0}}, "states_at_the_fermi_level_per_eV_per_atom": 1.22, "mean_states_per_eV_per_atom_in_ranges_from_the_fermi_level": {"−1.5 to 0 eV": 1.21, "−0.3 to 0 eV": 1.08, "0 to 0.3 eV": 1.04, "0 to 1.5 eV": 1.18}, "shares_at_the_fermi_level_percent": {"Ti 3d": 42, "Zr 4d": 32, "Co 3d": 12, "the rest": 14}, "states_at_the_fermi_level_per_eV_per_atom_of_its_element": {"Zr 4d": 0.98, "Ti 3d": 1.28, "Co 3d": 0.71}}, "ground_state": {"method": "r²SCAN", "program": "our DFT code", "energy_above_hull_meV_per_atom": 103, "magnetic_order": "none"}, "notes_on_the_results": {"notes": ["Within 1.5 eV of the Fermi level the density of states, per eV and atom and averaged over about 0.1 eV, is highest (1.61) at +1.25 eV. Within 1.5 eV of the Fermi level it is lowest (0.88) at +0.35 eV."]}, "run_times": {"this_property": ["Our DFT code, r²SCAN single point with density of states (10 atoms, 12×12×12 k-mesh, 22×22×22 k-mesh for the density of states): 3.6 min on 16 vCPUs (AMD EPYC)."]}}